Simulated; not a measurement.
{"formula": "RbLiFe2I8", "space_group": "P-3", "property": "relaxed structure and formation energy", "method": {"name": "r²SCAN+U+rVV10 (U = 2.5 eV on Fe)", "program": "our DFT code", "known_error": "On oxides and halides with a U in our tests, it missed measured formation enthalpies by 0.03 eV per atom and volumes by 2% on average. Its competing phases and elements may have used any of our builds. Put on one zero, their energies agreed within 0.13 meV per atom in nine of ten, but about one magnetic run in fifty ended in another state."}, "notes": ["A learned potential took the relaxation's first steps, and DFT finished it. No distortion of lower symmetry was looked for, except any that an order of spins or orbitals brings, so the crystal may be unstable against one.", "The values with spin–orbit coupling rest on a further run, with no atom moved and the spins started along c. All the others leave it out. In our tests on six compounds, our DFT code and VASP differed by 0.01 eV per atom on average in the coupling's effect on the formation energy.", "The hull is built from a list of measured and predicted phases of these elements, in the same method. Most of those were relaxed by a learned potential and then loosely by DFT, which in a few left the potential's cell as it was.", "The energies of the metals with a U, and of O₂, F₂ and Cl₂, each have a shift that is fitted to measured formation enthalpies.", "A label such as I1 counts that element's sites, in the structure's order.", "The formation energy is relative to bcc Rb, bcc Li, Fe's fitted energy and solid I₂.", "Our list of phases has no other structure of this formula, so none was compared.", "Its gap is called direct or indirect in the zone of the magnetic cell, which is twice as large as the crystal's primitive cell and folds its bands.", "In our tests on five chlorides and bromides, the gap in r²SCAN with a U was up to 1.5 eV too narrow.", "With spin–orbit coupling a gap in r²SCAN+U+rVV10 is usually too narrow, so it needn't be nearer the real one than the gap without.", "r²SCAN+U+rVV10 can choose the wrong magnetic order, or give one to a crystal that really has none."], "caution": "Some of these results are doubtful; see the notes after them.", "structure": {"cell": {"a": 7.204, "c": 10.218}, "sites": [["Rb", "1a", 0, 0, 0], ["Li", "1b", 0, 0, 0.5], ["Fe", "2d", "1/3", "2/3", 0.252], ["I", "2d", "1/3", "2/3", 0.0024], ["I", "6g", -0.0057, 0.3267, 0.3269]], "relaxed_in": "r²SCAN+U+rVV10 (U = 2.5 eV on Fe)", "before_relaxation": {"source": "a calculated one from the Alexandria database", "space_group": "P-3", "cell": {"a": 7.399, "c": 10.557}, "sites": [["Rb", "1a", 0, 0, 0], ["Li", "1b", 0, 0, 0.5], ["Fe", "2d", "1/3", "2/3", 0.2525], ["I", "2d", "1/3", "2/3", 0.0107], ["I", "6g", 0.0099, 0.3312, 0.3276]]}}, "values": {"formation_energy_eV_per_atom": -0.689, "energy_above_hull_meV_per_atom": 55, "band_gap_eV": 1.5, "gap_is_direct": false, "least_direct_gap_eV": 1.52, "density_g_per_cm3": 4.41, "volume_Å3_per_atom": 38.27, "magnetic_order": "antiferromagnetic", "kind_of_order_is_decided_in_this_method": true, "net_moment_μB_per_formula_unit": 0.0, "formation_energy_with_spin_orbit_eV_per_atom": -0.679, "band_gap_with_spin_orbit_eV": 1.34, "dimensions_of_bonding": 3, "is_polar": false, "nearest_neighbours_Å": {"Fe–I": 2.55, "Li–I": 2.96, "Rb–I": 4.1}, "neighbours": {"Rb": "12 I (6 at 4.10 and 6 at 4.16 Å) [RbI₁₂ cuboctahedron]", "Li": "6 I at 2.96 Å [LiI₆ octahedron]", "Fe": "4 I (1 at 2.55 and 3 at 2.56 Å) [FeI₄ tetrahedron]", "I1": "1 Fe at 2.55 Å and 3 Rb at 4.16 Å", "I2": "1 Fe at 2.56 Å, 1 Li at 2.96 Å and 1 Rb at 4.10 Å"}, "lowest_mixture_of_other_formulas": [{"formula": "FeI2", "space_group": "C2/m", "share_of_atoms": 0.5, "formation_energy_eV_per_atom": -0.431, "structure_is_from": "the Materials Project"}, {"formula": "RbI3", "space_group": "Pnma", "share_of_atoms": 0.333, "formation_energy_eV_per_atom": -0.905, "structure_is_from": "the Materials Project"}, {"formula": "LiI", "space_group": "Fm-3m", "share_of_atoms": 0.167, "formation_energy_eV_per_atom": -1.365, "structure_is_from": "the Materials Project"}], "energy_above_that_mixture_meV_per_atom": 55}, "notes_on_the_results": {"notes": ["Through its 6 I, Li shares corners with 6 Fe. Through its 4 I, Fe shares corners with 3 Li. That count leaves out Rb.", "In its magnetic order, a distortion shifts atoms by up to 0.01 Å, which is averaged out in the structure that is given.", "Occupations of the d shells' natural orbitals, out of 1 for each spin, with U = 2.5 eV on Fe: Fe, majority 1.00 × 5 and minority 0.32, 0.31, 0.30, 0.11 × 2.", "Its band edges weren't searched for again with spin–orbit coupling, so its gap with that may be too wide."]}, "run_times": {"relaxation_and_ground_state": ["The learned potential PET-OMat, first guess at the structure, which DFT may not use (12 atoms): 8 s on 4 vCPUs (AMD EPYC).", "Our DFT code, r²SCAN+U+rVV10 single point, 5 runs (12 atoms, spin-polarised): from 10 s (24 k-points, light settings) to 17 s (24 k-points) on 4 vCPUs, summing to 67 s.", "Our DFT code, r²SCAN+U+rVV10 single point, 6 runs (24 atoms, 12 k-points, spin-polarised, light settings): 12 to 17 s each on 16 vCPUs, summing to 87 s.", "Our DFT code, r²SCAN+U+rVV10 relaxation, 4 runs (spin-polarised): from 12 s (12 atoms, 18 k-points, 6 steps) to 2.1 min (24 atoms, 72 k-points, 4 steps) on 16 vCPUs (Intel Xeon), summing to 3.5 min.", "Our DFT code, r²SCAN+U+rVV10 single point (12 atoms, 24 k-points, light settings): 25 s on 4 vCPUs (AMD EPYC).", "Our DFT code, r²SCAN+U+rVV10 single point with band energies, 3 runs (24 atoms, spin-polarised): from 44 s (8 k-points, bands at 12 k-points) to 7.1 min (72 k-points, bands at 74 k-points) on 16 vCPUs (Intel Xeon), summing to 10 min.", "Our DFT code, r²SCAN+U+rVV10+SOC single point with band energies (24 atoms, 8 k-points, bands at 12 k-points): 1.7 min on 16 vCPUs (Intel Xeon).", "Together these used 4.6 vCPU-hours."]}}